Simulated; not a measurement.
{"formula": "LaFe2In", "space_group": "Pmma", "property": "magnetic moments under pressure", "method": {"name": "r²SCAN, from cells of slightly less and more volume with the shape and atoms relaxed, at 0 K", "program": "dft", "known_error": "In our tests of r²SCAN on three strongly magnetic metals, the net moment's fall with pressure was within 12% of the measured one in two of them, but three times too small in YFe₂, and in 29 crystals whose d ln m/d ln V was 1 or more, another meta-GGA found no magnetic order in half, and typically differed by a factor of two in the rest."}, "notes": ["The remaining notes are on the crystal's structure and ground state.", "r²SCAN puts the magnetic metals Cr, Fe and Co too low in energy beside many of their compounds, so one that has been made can seem unstable, most of all where that element is among its competing phases.", "r²SCAN can give a metal moments that are too large, or that the real one lacks, and can choose the wrong order."], "caution": "The crystal's structure or ground state is in some doubt; see the notes after the results.", "values": {"log_moment_slope_with_log_volume": 0.6, "hydrostatic_bulk_modulus_GPa": 66.1}, "structure": {"cell": {"a": 5.319, "b": 4.079, "c": 7.645}, "sites": [["La", "2e", 0.25, 0, 0.3088], ["Fe", "2b", 0, 0.5, 0], ["Fe", "2e", 0.25, 0, 0.9283], ["In", "2f", 0.25, 0.5, 0.6804]], "relaxed_in": "r²SCAN", "starting_structure": "a calculated one from the Alexandria database"}, "ground_state": {"method": "r²SCAN", "program": "dft", "energy_above_hull_meV_per_atom": 159, "magnetic_order": "ferromagnetic", "kind_of_order_is_decided_in_this_method": false}, "notes_on_the_results": {"notes": ["With 2% less and more volume (steps of 0.02 in ln V), and the shape and atoms relaxed, in the same magnetic order, the pressure changes by +1.38 and −1.26 GPa, which is a bulk modulus of 66.1 GPa. Each 1% of volume changes a by 0.37%, b by 0.15% and c by 0.47%.", "The integral of the spin density's size, which is 1.61 μB per atom, changes by −1.25% when squeezed and by +1.14% when stretched, so d ln m/d ln V is 0.60. The net moment changes by −0.080 and +0.082 μB per formula unit.", "The remaining notes are on the crystal's structure and ground state.", "The magnetic order is undecided, since the lowest states are too close to rank with confidence."]}, "run_times": {"this_property": ["r²SCAN relaxation in a fixed cell, 8 runs (8 atoms, 540 k-points, spin-polarised): from 23 s (1 step) to 64 s (4 steps) on 16 vCPUs (Intel Xeon), summing to 5.8 min."]}}